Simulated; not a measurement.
{"material": "amorphous SiO₂/largely crystalline HfO₂ with an oxide layer of 50% Ra and 50% Yb", "family": "dipole layers between amorphous silica and largely crystalline hafnia", "design": {"dopant": "Yb", "codopant": "Ra", "share": 50}, "added_cations_1e14_per_cm2": {"Ra": 3.63, "Yb": 3.63}, "method": "Learned potentials made this structure. NEP89 quenched the two films, and PET-MAD relaxed them, and then, with every mass set to 25 u, melted the middle of the stack at 5000 K, held it at 3200 K for 4.5 ps, cooled it to 1400 K in 9 ps and then to 100 K, and relaxed it. r²SCAN in VASP at 420 eV (PAW, Γ point, dipole correction) then relaxed it for up to 12 steps, towards 0.12 eV/Å. Atoms tagged 0 stayed where the potentials put them, and those tagged 2 moved as one body. A threshold shift is the vacuum step of a blank, which is the same stack with a layer of HfO₂, less this stack's. The learned potential is poor for open 4f shells, so it melted Lu in place of Yb, and only the DFT relaxation tells the two apart. There Yb is trivalent, with its 4f electrons held in the core, so their levels are left out of the gap. Our DFT code has no PAW file of Eu, Gd or Yb with 4f in the core, so VASP calculated these cells. The undoped ones are our DFT code's.", "check_against_measurements": "This method missed its check: for six elements, differences between mean shifts were 0.32 V off, where 0.25 was allowed and predicting no change gives 0.44. That supports a large change's direction, and not its size. The other quantities are unchecked. No measured shift was compared for Ra. No measured shift was compared for Yb.", "limits": "There is no silicon channel, gate metal or fixed charge, and the layer was put at the interface by hand. The potentials have no explicit long-range electrostatics. PET-MAD's energies favour large dipoles more than r²SCAN's do, so it probably exaggerates differences between layers. The slab's free faces can set its gap. The melt's height is fixed by an assumed volume for each oxide, which the added thickness mostly repeats.", "note": "This is one small glass. Its step scatters from glass to glass by 0.6 to 1.2 V, depending on the layer, so only the mean of many is a prediction. A state's shares are of its weight inside VASP's PAW spheres, and another division would give other shares.", "zero_of_the_shifts": "The blank only adds HfO₂ to HfO₂, which should shift nothing, yet its vacuum step lies 0.26 ± 0.05 V from that of the stack with no layer, for an unknown cause. So the zero of these shifts is unsure by about that much, and those from the blank were mostly more negative than the measured ones.", "threshold_shift_of_all_cells_V": {"mean": -0.791, "standard_error": 0.085, "cells": 128, "mean_from_the_stack_with_no_layer": -0.526}, "r2SCAN": {"vacuum_step_hafnia_less_silica_eV": -1.865, "slab_gap_eV": 3.066, "highest_filled_state_shares": {"O": 0.97, "Si": 0.02, "Hf": 0.0, "Ra": 0.0, "Yb": 0.0}, "lowest_empty_state_shares": {"O": 0.14, "Si": 0.0, "Hf": 0.86, "Ra": 0.0, "Yb": 0.0}, "threshold_shift_V": 1.117, "largest_force_left_eV_per_angstrom": 0.356, "dopants": {"Ra": {"effective_coordination_number": 5.68, "oxygen_bond_angstrom": 2.789, "share_of_its_oxygens_on_Si": 0.57, "share_of_its_oxygens_on_Hf": 0.48}, "Yb": {"effective_coordination_number": 5.27, "oxygen_bond_angstrom": 2.215, "share_of_its_oxygens_on_Si": 0.59, "share_of_its_oxygens_on_Hf": 0.45}}, "Si_O_Si_bridges": 41, "oxygens_on_one_Si": 14, "O_O_bonds": 0}, "structure_from_the_learned_potentials": {"cell_angstrom": [10.5, 10.5, 29.0], "elements": "O Si Si O Si Si O O O O O O O O Si Si O Si O O Si O Si O O O O O O O O O Si Si Si Si O Si O O O O O O O O O Si Si Si O O Si O Si Si Si O O Si O Si O O O O O O O O Si O O O O Hf O Hf Hf O O Hf O O Hf O O O O O O O O O Hf O O O O Hf Hf O Hf Hf Hf O O Hf O Hf O O Hf Hf Hf O Hf O Hf Hf O Hf O O O O O O O O O O O O Hf O O Hf O O Hf Hf O O O O Ra Ra O O O O Yb Yb O O Yb O Yb Ra O Ra", "tags": "001111010100100111101010100001111000001110011111100001000101111000001001212112212111211222221112121212211222212222211212111111122121111222211212111111111111111111", "positions_angstrom": [[3.792, 8.636, 7.41], [7.759, 6.128, 5.676], [9.761, 1.06, 9.14], [3.516, 4.313, 11.771], [10.362, 8.73, 8.563], [1.488, 10.01, 10.486], [2.529, 9.743, 5.48], [3.918, 5.383, 9.578], [0.84, 8.974, 7.284], [9.605, 7.346, 8.72], [9.82, 1.981, 7.812], [0.315, 0.647, 5.792], [0.941, 8.707, 9.762], [5.934, 2.507, 5.386], [5.158, 8.145, 8.151], [6.169, 7.536, 11.03], [6.246, 8.782, 12.076], [3.169, 1.228, 8.813], [3.738, 8.878, 13.015], [5.305, 6.587, 7.768], [1.181, 5.923, 14.383], [7.894, 6.068, 7.288], [3.696, 5.805, 11.113], [7.062, 10.428, 5.34], [6.59, 3.078, 9.482], [6.581, 5.103, 5.228], [7.075, 1.338, 7.538], [5.059, 8.904, 5.103], [7.426, 7.683, 5.268], [5.17, 8.311, 9.797], [1.574, 9.496, 12.013], [6.139, 0.597, 10.057], [8.083, 3.448, 10.073], [0.003, 4.905, 5.815], [1.467, 10.311, 6.565], [2.9, 5.617, 5.61], [6.392, 8.9, 7.408], [5.436, 4.038, 5.694], [1.506, 2.74, 12.15], [2.554, 6.923, 11.46], [8.861, 1.984, 10.095], [0.161, 3.307, 5.662], [8.515, 2.015, 5.489], [5.04, 6.448, 11.764], [0.553, 0.759, 15.847], [0.592, 0.803, 10.101], [2.912, 2.516, 9.787], [9.938, 1.93, 15.81], [6.124, 1.602, 8.829], [7.073, 1.446, 5.92], [10.377, 5.223, 7.414], [4.625, 1.343, 8.118], [3.629, 8.592, 5.774], [8.839, 4.652, 9.305], [6.535, 8.962, 5.769], [9.963, 1.967, 6.192], [4.356, 5.309, 8.033], [3.97, 1.703, 12.138], [9.2, 5.596, 5.094], [2.953, 2.774, 11.426], [3.018, 10.446, 9.94], [2.379, 8.149, 12.579], [9.366, 10.026, 8.726], [1.372, 5.433, 5.142], [4.016, 4.548, 5.022], [2.956, 5.472, 7.235], [5.168, 4.098, 7.309], [2.117, 0.875, 7.639], [2.468, 4.952, 14.514], [3.246, 7.139, 5.202], [9.157, 5.873, 8.267], [7.345, 6.666, 10.557], [4.294, 7.563, 23.978], [7.567, 6.696, 16.826], [0.796, 10.377, 23.933], [6.036, 0.006, 19.75], [5.101, 6.101, 17.987], [0.796, 3.758, 22.443], [4.296, 9.009, 22.456], [0.769, 4.362, 20.143], [6.048, 5.172, 21.961], [2.688, 5.465, 19.875], [7.805, 9.152, 20.313], [7.816, 3.955, 20.334], [4.295, 3.757, 22.445], [3.05, 9.692, 18.157], [2.544, 4.352, 18.165], [6.048, 10.422, 21.971], [0.795, 5.123, 23.918], [7.793, 10.377, 23.932], [7.798, 5.124, 23.918], [2.546, 5.171, 21.962], [2.287, 7.002, 18.768], [2.441, 1.812, 18.534], [2.718, 0.138, 19.832], [7.793, 2.319, 23.974], [4.492, 3.558, 16.536], [7.793, 7.564, 23.976], [9.687, 6.686, 18.435], [6.044, 6.419, 23.548], [7.927, 7.938, 18.455], [4.293, 2.317, 23.976], [0.796, 9.011, 22.458], [0.851, 3.094, 18.395], [7.876, 2.481, 18.52], [2.546, 2.643, 22.16], [9.546, 7.896, 22.166], [7.795, 9.01, 22.457], [9.544, 10.423, 21.976], [5.936, 5.346, 19.862], [6.044, 7.896, 22.165], [2.545, 10.424, 21.973], [9.544, 6.418, 23.548], [9.544, 1.176, 23.557], [2.545, 6.419, 23.548], [4.369, 6.591, 20.266], [9.31, 5.326, 19.865], [0.795, 2.319, 23.972], [9.495, 10.428, 19.862], [6.045, 1.172, 23.555], [0.859, 9.664, 20.236], [4.124, 7.961, 18.552], [9.192, 9.438, 18.136], [4.416, 1.281, 20.038], [8.654, 1.802, 16.796], [6.348, 3.926, 18.342], [7.748, 4.379, 15.507], [9.544, 2.644, 22.162], [4.299, 10.375, 23.93], [0.829, 6.25, 15.959], [4.296, 5.123, 23.918], [3.621, 7.727, 16.525], [6.058, 8.918, 18.313], [4.284, 9.259, 20.317], [6.215, 5.026, 16.527], [9.546, 5.171, 21.96], [6.043, 2.644, 22.161], [7.794, 3.758, 22.443], [2.546, 7.897, 22.166], [4.294, 3.975, 20.158], [4.42, 2.717, 18.472], [2.545, 1.174, 23.555], [10.162, 1.691, 19.158], [0.795, 7.563, 23.977], [0.369, 3.258, 16.407], [5.147, 5.806, 15.081], [0.988, 8.849, 16.84], [6.168, 4.257, 13.076], [1.543, 7.441, 13.782], [8.221, 3.78, 11.656], [9.33, 4.088, 18.254], [10.392, 5.25, 13.704], [9.405, 5.361, 16.481], [3.217, 5.62, 16.448], [6.029, 1.437, 18.165], [7.764, 1.14, 19.983], [4.83, 10.212, 11.349], [9.606, 2.305, 14.272], [10.07, 3.462, 12.684], [5.487, 8.311, 14.842], [7.575, 6.509, 19.881], [2.62, 2.102, 14.759]]}, "structure_after_r2SCAN": {"cell_angstrom": [10.5, 10.5, 29.0], "elements": "O Si Si O Si Si O O O O O O O O Si Si O Si O O Si O Si O O O O O O O O O Si Si Si Si O Si O O O O O O O O O Si Si Si O O Si O Si Si Si O O Si O Si O O O O O O O O Si O O O O Hf O Hf Hf O O Hf O O Hf O O O O O O O O O Hf O O O O Hf Hf O Hf Hf Hf O O Hf O Hf O O Hf Hf Hf O Hf O Hf Hf O Hf O O O O O O O O O O O O Hf O O Hf O O Hf Hf O O O O Ra Ra O O O O Yb Yb O O Yb O Yb Ra O Ra", "tags": "001111010100100111101010100001111000001110011111100001000101111000001001212112212111211222221112121212211222212222211212111111122121111222211212111111111111111111", "positions_angstrom": [[3.792, 8.636, 7.41], [7.759, 6.128, 5.676], [9.797, 1.07, 9.16], [3.643, 4.26, 11.738], [10.384, 8.731, 8.574], [1.539, 9.987, 10.491], [2.529, 9.743, 5.48], [3.927, 5.339, 9.56], [0.84, 8.974, 7.284], [9.671, 7.335, 8.664], [9.82, 1.981, 7.812], [0.315, 0.647, 5.792], [0.968, 8.695, 9.769], [5.934, 2.507, 5.386], [5.158, 8.145, 8.151], [6.296, 7.508, 10.889], [6.356, 8.701, 11.996], [3.177, 1.214, 8.813], [3.855, 8.839, 13.052], [5.305, 6.587, 7.768], [1.292, 5.848, 14.299], [7.894, 6.068, 7.288], [3.879, 5.753, 11.104], [7.062, 10.428, 5.34], [6.619, 3.071, 9.467], [6.581, 5.103, 5.228], [7.075, 1.338, 7.538], [5.059, 8.904, 5.103], [7.426, 7.683, 5.268], [5.134, 8.309, 9.793], [1.693, 9.45, 12.002], [6.133, 0.611, 10.074], [8.092, 3.463, 10.08], [0.003, 4.905, 5.815], [1.467, 10.311, 6.565], [2.9, 5.617, 5.61], [6.392, 8.9, 7.408], [5.436, 4.038, 5.694], [1.543, 2.778, 12.114], [2.782, 6.899, 11.479], [8.932, 2.023, 10.135], [0.161, 3.307, 5.662], [8.515, 2.015, 5.489], [5.326, 6.283, 11.624], [0.608, 0.621, 15.728], [0.63, 0.782, 10.117], [2.918, 2.505, 9.774], [10.028, 1.808, 15.678], [6.124, 1.601, 8.828], [7.073, 1.446, 5.92], [10.377, 5.223, 7.414], [4.625, 1.343, 8.118], [3.629, 8.592, 5.774], [8.874, 4.641, 9.308], [6.535, 8.962, 5.769], [9.963, 1.967, 6.192], [4.356, 5.309, 8.033], [4.011, 1.68, 12.116], [9.2, 5.596, 5.094], [2.993, 2.762, 11.407], [3.058, 10.43, 9.926], [2.509, 8.112, 12.582], [9.396, 10.037, 8.75], [1.372, 5.433, 5.142], [4.016, 4.548, 5.022], [2.956, 5.472, 7.235], [5.168, 4.098, 7.309], [2.117, 0.875, 7.639], [2.58, 4.882, 14.316], [3.246, 7.139, 5.202], [9.157, 5.873, 8.267], [7.483, 6.875, 10.137], [4.448, 7.525, 23.783], [7.723, 6.61, 16.643], [0.951, 10.339, 23.738], [6.178, -0.07, 19.556], [5.263, 6.0, 17.852], [0.95, 3.72, 22.248], [4.451, 8.971, 22.261], [0.915, 4.295, 19.974], [6.202, 5.134, 21.767], [2.85, 5.407, 19.692], [7.979, 9.075, 20.142], [7.984, 3.89, 20.168], [4.449, 3.719, 22.25], [3.249, 9.641, 17.989], [2.686, 4.291, 17.996], [6.202, 10.384, 21.777], [0.949, 5.085, 23.723], [7.948, 10.339, 23.738], [7.952, 5.086, 23.723], [2.7, 5.133, 21.767], [2.445, 6.969, 18.661], [2.564, 1.768, 18.427], [2.873, 0.067, 19.636], [7.947, 2.281, 23.779], [4.644, 3.434, 16.392], [7.947, 7.526, 23.782], [9.832, 6.639, 18.276], [6.199, 6.381, 23.353], [8.084, 7.857, 18.283], [4.448, 2.279, 23.781], [0.95, 8.973, 22.264], [0.992, 3.038, 18.236], [8.029, 2.412, 18.364], [2.7, 2.604, 21.966], [9.7, 7.858, 21.972], [7.95, 8.972, 22.262], [9.698, 10.385, 21.782], [6.076, 5.281, 19.686], [6.199, 7.858, 21.97], [2.699, 10.386, 21.779], [9.699, 6.38, 23.353], [9.698, 1.138, 23.362], [2.699, 6.381, 23.353], [4.53, 6.518, 20.101], [9.457, 5.269, 19.67], [0.95, 2.281, 23.778], [9.637, 10.366, 19.656], [6.199, 1.134, 23.36], [1.004, 9.625, 20.047], [4.283, 7.888, 18.359], [9.304, 9.38, 17.954], [4.57, 1.203, 19.857], [8.721, 1.718, 16.64], [6.489, 3.83, 18.205], [7.878, 4.247, 15.38], [9.699, 2.606, 21.968], [4.454, 10.337, 23.735], [1.037, 6.113, 15.901], [4.451, 5.085, 23.724], [3.822, 7.613, 16.387], [6.217, 8.827, 18.157], [4.441, 9.201, 20.151], [6.381, 4.941, 16.402], [9.7, 5.133, 21.766], [6.198, 2.606, 21.967], [7.948, 3.72, 22.249], [2.7, 7.859, 21.971], [4.451, 3.91, 19.996], [4.57, 2.639, 18.315], [2.7, 1.136, 23.361], [10.259, 1.655, 18.964], [0.95, 7.525, 23.782], [0.47, 3.136, 16.265], [5.288, 5.658, 14.97], [1.13, 8.687, 16.722], [6.038, 3.812, 13.129], [1.586, 7.374, 13.704], [8.154, 3.815, 11.662], [9.461, 4.044, 18.073], [10.411, 5.184, 13.776], [9.554, 5.241, 16.246], [3.398, 5.527, 16.238], [6.169, 1.351, 18.0], [7.904, 1.05, 19.797], [4.877, 10.102, 11.34], [9.712, 2.188, 14.134], [10.066, 3.45, 12.606], [5.832, 8.202, 14.741], [7.719, 6.424, 19.689], [2.615, 2.027, 14.678]]}, "run_times": ["melt and quench of 2 cells with the learned potential PET-MAD, 64 runs (162 atoms): 2,057 to 6,083 s each on 4 vCPUs (AMD EPYC, Intel Xeon).", "r²SCAN relaxation in VASP, 128 runs (162 atoms): 1,213 to 7,098 s each on 16 vCPUs (AMD EPYC, Intel Xeon).", "HSE06 single point in VASP, 4 runs (162 atoms): 1,849 to 2,240 s each on 16 vCPUs (AMD EPYC, Intel Xeon)."]}